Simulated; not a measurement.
{"formula": "Rb2NaMg2H7", "space_group": "I4/mmm", "property": "effective masses", "method": {"name": "r²SCAN without spin–orbit coupling or phonons, as the bare bands' conductivity masses, averaged over each edge's carriers at 300 K", "program": "The DFT code and BoltzTraP2 26.3.1", "known_error": "In our tests against HSE06 with spin–orbit coupling, r²SCAN's mean masses were 8% off for the electrons of 12 semiconductors and 13% off for the holes of nine, which were mostly too light."}, "notes": ["A carrier's mass is the harmonic mean over directions.", "The distance to the next band is the least at one k-point, among the states within 0.1 eV of the edge.", "Values are capped at 50 mₑ. A heavier mass is only rough, and the interpolation's noise can make it far too light.", "Coordinates of k are in the reciprocal axes of the conventional cell.", "The remaining notes are on the crystal's structure and ground state.", "The gap in r²SCAN is typically 20 to 30% too narrow, by our tests."], "structure": {"cell": {"a": 4.02, "c": 21.832}, "sites": [["Rb", "4e", 0, 0, 0.1811], ["Na", "2a", 0, 0, 0], ["Mg", "4e", 0, 0, 0.414], ["H", "2b", 0, 0, 0.5], ["H", "4e", 0, 0, 0.3226], ["H", "8g", 0, 0.5, 0.0849]], "relaxed_in": "r²SCAN", "starting_structure": "a calculated one from the Alexandria database"}, "values": {"electron_mass_mₑ": 0.78, "electron_masses_by_direction_mₑ": {"in the ab plane": 0.6, "along c": 2.0}, "electron_density_of_states_mass_mₑ": 2.3, "effective_density_of_conduction_states_at_300_K_per_cm3": 8.6e+19, "conduction_bottom_at": "near k = (0.26, 0.26, 0)", "distance_to_the_next_conduction_band_eV": 0.37, "hole_mass_mₑ": 1.3, "hole_masses_by_direction_mₑ": {"in the ab plane": 0.85, "along c": "over 50"}, "hole_density_of_states_mass_mₑ": 2.5, "effective_density_of_valence_states_at_300_K_per_cm3": 9.9e+19, "valence_top_at": "zone-boundary point k = (0, 0, 1)", "distance_to_the_next_valence_band_eV": 0.16}, "ground_state": {"method": "r²SCAN", "program": "dft", "energy_above_hull_meV_per_atom": 29, "magnetic_order": "none"}, "notes_on_the_results": {"notes": ["Holes, whose edge lies at the zone-boundary point k = (0, 0, 1): 0.85 mₑ in the ab plane and 320 along c, with a harmonic mean of 1.27. Their density-of-states mass, with all bands and valleys, is 2.50 mₑ. At the edge's own wavevector, the next band lies 0.22 eV lower. Among the states within 0.1 eV of the edge, that vertical distance falls to about 0.16 eV."]}, "run_times": {"this_property": ["r²SCAN single point with band energies, 2 runs (12 atoms, 64 k-points): 5 s (bands at 1 k-point) and 10 s (bands at 40 k-points) on 4 vCPUs (Intel Xeon).", "r²SCAN single point with band energies, 4 runs (12 atoms, 64 k-points): from 5 s (bands at 214 k-points) to 6 s (bands at 320 k-points) on 16 vCPUs, summing to 22 s.", "BoltzTraP2, band interpolation and Boltzmann transport (12 atoms, 5 bands, 474 irreducible k-points): 5 s on 4 vCPUs (AMD EPYC).", "Together these used 7.2 vCPU-minutes."]}}